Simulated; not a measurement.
{"formula": "AlSiP", "space_group": "P3m1", "property": "electronic permittivity and Born charges", "method": {"name": "HSE06 perturbation theory, with the ions held, on the structure from r²SCAN", "program": "dft", "known_error": "In our tests of HSE06 on 19 crystals without moments, the electronic permittivity was typically 2% from the measured one, and at worst 35% too low."}, "notes": ["The indices and the reflectance, at normal incidence, hold well below the gap and above the vibrations, and the polarisability is by Clausius and Mossotti's relation. A single permittivity is a mean over directions, and the single index and the reflectance follow from the mean electronic permittivity. The principal indices are listed lowest first, and the birefringence is their spread.", "Tensors have x along a and y in the plane of a and b, and a Born tensor is that of the atom at its site's listed position, with a row for each direction of the field. An element's sites are numbered in the structure's order.", "The structure's stability wasn't tested in HSE06.", "The remaining notes are on the crystal's structure and ground state.", "The gap in r²SCAN is typically 20 to 30% too narrow, by our tests."], "caution": "Some of these results are doubtful; see the notes after them.", "values": {"electronic_permittivity": 8.66, "refractive_index": 2.94, "principal_refractive_indices": [2.94, 2.94, 2.949], "birefringence": 0.009, "reflectance_below_the_gap": 0.243, "electronic_polarisability_Å3_per_formula_unit": 10.6, "electronic_permittivity_tensor": [[8.64, 0, 0], [0, 8.64, 0], [0, 0, 8.69]], "born_charges_e": [{"site": "Al1", "mean": 2.0, "tensor": [[2.06, 0, 0], [0, 2.06, 0], [0, 0, 1.9]]}, {"site": "Al2", "mean": 2.33, "tensor": [[2.21, 0, 0], [0, 2.21, 0], [0, 0, 2.56]]}, {"site": "Si1", "mean": -0.57, "tensor": [[-0.45, 0, 0], [0, -0.45, 0], [0, 0, -0.8]]}, {"site": "Si2", "mean": 0.72, "tensor": [[0.52, 0, 0], [0, 0.52, 0], [0, 0, 1.12]]}, {"site": "P1", "mean": -2.37, "tensor": [[-2.25, 0, 0], [0, -2.25, 0], [0, 0, -2.62]]}, {"site": "P2", "mean": -2.11, "tensor": [[-2.09, 0, 0], [0, -2.09, 0], [0, 0, -2.16]]}]}, "structure": {"cell": {"a": 3.865, "c": 9.527}, "sites": [["Al", "1a", 0, 0, 0], ["Al", "1b", "1/3", "2/3", 0.3331], ["Si", "1a", 0, 0, 0.7401], ["Si", "1c", "2/3", "1/3", 0.6586], ["P", "1b", "1/3", "2/3", 0.0863], ["P", "1c", "2/3", "1/3", 0.4181]], "relaxed_in": "r²SCAN", "starting_structure": "a calculated one from the Alexandria database"}, "ground_state": {"method": "r²SCAN", "program": "dft", "energy_above_hull_meV_per_atom": 58, "magnetic_order": "none"}, "notes_on_the_results": {"notes": ["Where the gap without exact exchange is narrow or closed, as it is here, HSE06's electronic permittivity can be far off."]}, "run_times": {"this_property": ["HSE06 single point (6 atoms, 50 k-points): 7 s on 16 vCPUs (Intel Xeon).", "HSE06 DFPT permittivity and Born charges with their ground state (6 atoms, 50 k-points, 400-point k-mesh for the field's response in a reduced basis, 576-point k-mesh for the sum of the electric susceptibility, 18-point k-mesh for the exact exchange in that response): 3.9 min on 32 vCPUs (AMD EPYC).", "Together these used 2.1 vCPU-hours."]}}